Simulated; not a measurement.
{"formula": "SrClF", "space_group": "P4/nmm", "property": "relaxed structure and ground state", "method": {"name": "optB86b-vdW", "program": "VASP 6.6.1", "in_general": "The crystal is relaxed with density functional theory in VASP, a plane-wave PAW code, using optB86b-vdW, a nonlocal van der Waals functional, with spin. DFT starts from a learned potential's guess (PET-MAD or PET-OMat) where that lies near the starting structure, and from the starting structure too where the guess goes far. A few collinear magnetic orders are tried wherever a moment survives, and the relaxation keeps the starting symmetry unless such an order lowers it. All this is at 0 K, for perfectly ordered crystals, without zero-point energy, spin–orbit coupling or a Hubbard U. VASP gives the energies, forces and stresses, and our own optimiser moves the atoms and the cell, with the stress corrected for the finite cutoff."}, "values": {"volume_Å3_per_atom": 19.6, "density_g_per_cm3": 4.01, "formation_energy_eV_per_atom": -3.5, "band_gap_eV": 5.88, "least_direct_gap_eV": 5.88, "magnetic_order": "none"}, "structure": {"origin_choice": 2, "cell": {"a": 4.11, "c": 6.96}, "sites": [["Sr", "2c", 0.25, 0.25, 0.2021], ["Cl", "2c", 0.25, 0.25, 0.6438], ["F", "2a", 0.75, 0.25, 0]], "relaxed_in": "optB86b-vdW", "starting_structure": "a measured one from the Crystallography Open Database", "before_relaxation": {"space_group": "P4/nmm", "origin_choice": 2, "cell": {"a": 4.126, "c": 6.958}, "sites": [["Sr", "2c", 0.25, 0.25, 0.2015], ["Cl", "2c", 0.25, 0.25, 0.6429], ["F", "2a", 0.75, 0.25, 0]]}}, "measured": ["Measured at an unlisted temperature: a = 4.126 Å and c = 6.958 Å (Sauvage, Acta Crystallographica B, 1974; COD 9013892). The relaxed volume is 0.8% smaller. In the measured cell, the relaxed fractional coordinates put every atom within 0.01 Å of its measured place."], "notes_on_the_results": {"notes": ["Relaxed SrClF: space group P4/nmm, 6 atoms in the primitive cell, 19.60 Å³ per atom, 4.01 g/cm³", "Neighbours: Sr has 4 F at 2.49 Å and 5 Cl (1 at 3.07 and 4 at 3.10 Å). Cl has 5 Sr (1 at 3.07 and 4 at 3.10 Å). F has 4 Sr at 2.49 Å.", "Formation energy: −3.500 eV per atom, from fcc Sr (space group Fm-3m), Cl₂ molecules and F₂ molecules.", "Magnetism: no moments survive from a start with parallel spins.", "Band gap (optB86b-vdW): 5.88 eV, direct, at Γ."]}, "run_times": {"this_calculation": ["VASP, optB86b-vdW single point, 2 runs (6 atoms): 30 s (150 k-points) and 35 s (75 k-points, spin-polarised, light settings) on 16 vCPUs (AMD EPYC).", "The learned potential PET-OMat, finite-difference Hessian to precondition DFT's relaxation (6 atoms): 6 s on 4 vCPUs (AMD EPYC).", "VASP, optB86b-vdW relaxation (6 atoms, 75 k-points, 3 steps): 40 s on 16 vCPUs (AMD EPYC).", "VASP, optB86b-vdW single point with band energies (6 atoms, 72 k-points, bands at 69 k-points): 31 s on 16 vCPUs (Intel Xeon).", "Together these used 37 vCPU-minutes."]}}